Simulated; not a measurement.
{"formula": "SrW2Si2C", "space_group": "P4/mmm", "property": "orbital make-up of the electronic states", "method": {"name": "r²SCAN, with Löwdin's projections of the states", "program": "our DFT code", "known_error": "In our tests on 61 crystals, our DFT code and VASP agreed within 0.05 eV on a centre and 1 point on a share nine times in ten, but another choice of orbitals often changes a share by 10 to 60% of itself, and typically moves a centre by 0.1 eV, or by 0.3 for an early metal's d and 0.7 for a metal's p."}, "notes": ["Our DFT code projects the states on free atoms' orbitals, made orthogonal by Löwdin's method, and our own script averages over energy, so counts and shares are approximate.", "A shell's centre is the mean energy of the middle 80% of its filled states, over all its element's atoms, and its marks are the means around their 10% and 90% points. Its count includes its share of the bonds, so a formally empty shell has one too.", "Energies are from the Fermi level, and states are counted down to −17 eV. A shell may have gaps between its marks, so its centre is a mean and needn't be a level. Weight in a distant band can pull a mark far out, and the centre too.", "Densities of states are of both spins, and are converged to about 5%, except beside narrow peaks and in dips. Those at the Fermi level are averaged over about 0.1 eV, so beside a steep edge they take in its tail.", "The rest of the states lies in shells that aren't named, such as most elements' outer s, or in no orbital, as between the atoms. Most metals' empty p shells aren't projected on, so their neighbours' counts and shares take in part of that weight.", "The empty d shell of Sr is projected on for the shares, and not for the counts.", "The d shell of Sr is wide enough to take in part of the neighbours' states, so its weight at the Fermi level can be too high.", "These states are calculated without spin–orbit coupling, which would split W 5d."], "structure": {"cell": {"a": 4.208, "c": 5.599}, "sites": [["Sr", "1a", 0, 0, 0], ["W", "2e", 0, 0.5, 0.5], ["Si", "2h", 0.5, 0.5, 0.2247], ["C", "1b", 0, 0, 0.5]], "relaxed_in": "r²SCAN", "starting_structure": "a calculated one from the Alexandria database"}, "values": {"filled_shells": {"W 5d": {"electrons_per_atom": 5.1, "centre_eV": -3.3, "lower_mark_eV": -7.6, "upper_mark_eV": -0.7}, "Si 3p": {"electrons_per_atom": 3.0, "centre_eV": -3.51, "lower_mark_eV": -6.7, "upper_mark_eV": -1.5}, "C 2p": {"electrons_per_atom": 3.3, "centre_eV": -4.56, "lower_mark_eV": -6.7, "upper_mark_eV": -2.1}}, "states_at_the_fermi_level_per_eV_per_atom": 0.44, "mean_states_per_eV_per_atom_in_ranges_from_the_fermi_level": {"−1.5 to 0 eV": 0.44, "−0.3 to 0 eV": 0.35, "0 to 0.3 eV": 0.41, "0 to 1.5 eV": 0.51}, "shares_at_the_fermi_level_percent": {"W 5d": 58, "Si 3p": 21, "C 2p": 7, "Sr 4d": 7, "the rest": 6}, "states_at_the_fermi_level_per_eV_per_atom_of_its_element": {"Sr 4d": 0.19, "W 5d": 0.77, "Si 3p": 0.29, "C 2p": 0.2}}, "ground_state": {"method": "r²SCAN", "program": "our DFT code", "energy_above_hull_meV_per_atom": 91, "magnetic_order": "none"}, "notes_on_the_results": {"notes": ["Within 1.5 eV of the Fermi level the density of states, per eV and atom and averaged over about 0.1 eV, is highest (0.90) at +0.95 eV. It stays above half of that from +0.68 to +1.23 eV. Within 1.5 eV of the Fermi level it is lowest (0.28) at −0.45 eV."]}, "run_times": {"this_property": ["Our DFT code, r²SCAN single point with density of states, 2 runs (6 atoms, 567 k-points, 3,072-point k-mesh for the density of states): 33 to 42 s each on 4 vCPUs (Intel Xeon).", "Of these, the runs added for the analysis of the shells (methods run: r²SCAN) used 2.2 vCPU-minutes.", "Of these, the runs added for the analysis of the Fermi level (methods run: r²SCAN) used 2.8 vCPU-minutes.", "A calculation may also rest on runs that weren't added for it."]}}